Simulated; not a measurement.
{"formula": "ZnNi4O5", "space_group": "C2/m", "property": "quasiparticle band gap", "method": {"name": "G₀W₀ from r²SCAN, without phonons or spin–orbit coupling, but for the values that name the coupling", "program": "VASP 6.6.1", "known_error": "In our tests on 16 magnetic insulators of 3d metals, G₀W₀ from r²SCAN missed the measured gap, mostly an optical one, by 0.35 eV on average and by 1.1 at worst, and was usually too narrow."}, "notes": ["The d orbitals of Ni are filled as in the ground state, but neither r²SCAN nor G₀W₀ has a U.", "Whether the gap is direct is judged in the zone of the magnetic cell, which is twice as large as the crystal's primitive cell and folds its bands.", "Excitations within a partly filled d shell can absorb light far below this gap.", "VASP gives the quasiparticle levels, in the ground state's magnetic order, and our own scripts extrapolate them in k-points and basis and interpolate them between k-points.", "The remaining notes are on the crystal's structure and ground state.", "r²SCAN+U can choose the wrong magnetic order, or give one to a crystal that really has none."], "structure": {"cell": {"a": 9.851, "b": 2.973, "c": 7.268, "beta": 119.47}, "sites": [["Zn", "2a", 0, 0, 0], ["Ni", "4i", 0.2002, 0, 0.799], ["Ni", "4i", 0.4003, 0, 0.5996], ["O", "2c", 0, 0, 0.5], ["O", "4i", 0.2009, 0, 0.3021], ["O", "4i", 0.3989, 0, 0.1023]], "relaxed_in": "r²SCAN+U (U = 2.4 eV on Ni)", "starting_structure": "a calculated one from the Materials Project"}, "values": {"band_gap_eV": 3.34, "gap_type": "indirect", "least_direct_gap_eV": 3.43, "numerical_error_eV": 0.06, "band_gap_with_spin_orbit_eV": 3.34, "band_gap_in_r²SCAN_eV": 2.3, "quasiparticle_weight_at_valence_top": 0.71, "quasiparticle_weight_at_conduction_bottom": 0.78}, "ground_state": {"method": "r²SCAN+U", "program": "our DFT code", "energy_above_hull_meV_per_atom": 25, "band_gap_eV": 2.87, "magnetic_order": "antiferromagnetic"}, "notes_on_the_results": {"notes": ["By their charge within the atoms' spheres, the states at the top are 46% Ni d and 41% O p, and those at the bottom 22% O s, 14% Ni s and 11% Ni d. At the k-points that were calculated, the lowest empty level with 35% or more of its charge in d orbitals lies 0.44 eV above the bottom. It has 74% in them, with most on Ni. In r²SCAN a d level is the lowest. In these runs r²SCAN's own gap is 2.30 eV, and these two states lie 2.44 eV apart in it. The electrons' permittivity ε∞, in the RPA on r²SCAN's orbitals, is 6.2 on the finest mesh. The quasiparticles' weights Z are 0.71 at the top and 0.78 at the bottom.", "Convergence: meshes of 3 and 24 k-points, with the screening and the empty bands cut off at 100 eV, put the two edge states 3.35 eV apart. Extrapolating the mesh changes that by 0.00 eV, and extrapolating the basis by −0.01 eV. These steps are numerical, and only their sum is G₀W₀'s gap. The basis's effect was found on a coarse mesh, with cutoffs of up to 320 eV, and carried to these states by a fit on their orbitals. The gap's numerical error is about ±0.06 eV, mostly from the basis.", "With spin–orbit coupling and the spins along c, the gap is 3.34 eV and the lowest empty d level lies 0.44 eV above the bottom. The shifts are those of like states in self-consistent r²SCAN+U, at the edges' k-points and others near them in energy. That run has a U of 4 eV, starts from the collinear filling of the d orbitals, and tries no other."]}, "run_times": {"this_property": ["Our DFT code, r²SCAN+U single point with band energies (20 atoms, 225 k-points, bands at 6 k-points, spin-polarised): 14 s on 16 vCPUs (AMD EPYC)."]}}